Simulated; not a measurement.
{"formula": "CuS", "space_group": "P6_3/mmc", "property": "relaxed structure and ground state", "method": {"name": "r²SCAN+D4", "program": "dft", "in_general": "The crystal is relaxed with density functional theory in a plane-wave PAW code, using r²SCAN+D4, with spin. That is r²SCAN, a meta-GGA functional, with the D4 correction for dispersion forces. DFT starts from a learned potential's guess (PET-MAD or PET-OMat) where that lies near the starting structure, and from the starting structure too where the guess goes far. A few collinear magnetic orders are tried wherever a moment survives, and the relaxation keeps the starting symmetry unless such an order lowers it. All this is at 0 K, for perfectly ordered crystals, without zero-point energy, spin–orbit coupling or a Hubbard U. D4 adds an attraction between pairs of atoms, whose strength goes by their elements, their numbers of neighbours and their estimated charges, and a term for triples. For many elements the pairs' strength can change abruptly with the number of neighbours, which put steps of up to 40 meV per atom in the energies of their measured crystals as we scaled the cells. Such steps turned up with Be, Na, Mg, K, Ca, Cr, Mn, Fe, Co, Ni, Rb, Sr, Tc, Ru, Pd, In, Sn, Cs, Ba, Eu, Re, Os, Tl and Pb, though seldom with some of them. Smaller ones, of up to about 7 meV per atom, also turned up with some of the other elements, most often Mo and W."}, "values": {"volume_Å3_per_atom": 16.54, "density_g_per_cm3": 4.8, "formation_energy_eV_per_atom": -0.284, "band_gap_eV": 0.0, "magnetic_order": "none"}, "structure": {"cell": {"a": 3.755, "c": 16.252}, "sites": [["Cu", "2c", "1/3", "2/3", 0.25], ["Cu", "4f", "1/3", "2/3", 0.6071], ["S", "2d", "1/3", "2/3", 0.75], ["S", "4e", 0, 0, 0.0645]], "relaxed_in": "r²SCAN+D4", "starting_structure": "a measured one from the Crystallography Open Database", "before_relaxation": {"space_group": "P6_3/mmc", "cell": {"a": 3.796, "c": 16.382}, "sites": [["Cu", "2c", "1/3", "2/3", 0.25], ["Cu", "4f", "1/3", "2/3", 0.6072], ["S", "2d", "1/3", "2/3", 0.75], ["S", "4e", 0, 0, 0.0637]]}}, "measured": ["Measured at an unlisted temperature: a = 3.796 Å and c = 16.382 Å (Ohmasa et al., Mineralogical Journal, 1977; COD 9009723). The relaxed volume is 2.9% smaller. In the measured cell, the relaxed fractional coordinates put every atom within 0.02 Å of its measured place."], "notes_on_the_results": {"notes": ["Relaxed CuS: space group P6_3/mmc, 12 atoms in the primitive cell, 16.54 Å³ per atom, 4.80 g/cm³", "Neighbours: Cu1 has 3 S at 2.17 Å [CuS₃ trigonal plane]. Cu2 has 4 S (3 at 2.28 and 1 at 2.32 Å) [CuS₄ tetrahedron]. S1 has 5 Cu (3 at 2.17 and 2 at 2.32 Å). S2 has 1 S at 2.10 Å and 3 Cu at 2.28 Å. The shortest Cu–Cu distance is 3.18 Å.", "Formation energy: −0.284 eV per atom, from fcc Cu (space group Fm-3m) and orthorhombic S₈ (space group Fddd).", "Magnetism: no moments. No lower state came from starting with parallel spins.", "Band gap (r²SCAN+D4): none, so it is a metal. Its electrons could fill whole bands, but these overlap the next by at least 1.77 eV. The density of states at the Fermi level, averaged over about 0.1 eV, is 0.27 per eV per atom."]}, "run_times": {"this_calculation": ["r²SCAN+D4 single point, 5 runs (12 atoms): from 12 s (300 k-points, light settings) to 53 s (300 k-points, spin-polarised, light settings) on 4 vCPUs, summing to 1.8 min.", "r²SCAN+D4 relaxation (12 atoms, 300 k-points, 6 steps): 14 s on 16 vCPUs (AMD EPYC).", "r²SCAN+D4 single point with band energies (12 atoms, 363 k-points, bands at 108 k-points): 11 s on 16 vCPUs (Intel Xeon).", "Together these used 14 vCPU-minutes."]}}